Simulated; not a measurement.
{"series": "Planar faults in zinc-blende AlP", "what_changes": "the fault or slip", "about": "These values are gathered from the members' own records, and the series may have further members that aren't given here. A pair of members is compared in the methods that have both. The methods disagree on it if two put it in opposite orders, each by more than any stated margin, and it's otherwise too close to tell if one is within that margin. Signs are counted likewise. A percentage is null where the mean size is within the margin. Agreement between methods doesn't show that they're right.", "quantities": [{"quantity": "the fault's energy, in mJ/m²", "methods_and_checks": [{"for": ["antiphase boundary on (1 1 0)", "antiphase boundary on (1 1 2)", "shifted antiphase boundary on (1 1 0)"], "about": "r²SCAN relaxed a member in the DFT code, with plane waves and PAW, and any other functional is a single point on that structure, scaled to its own volume but for HSE06 and TASK. Boundaries of this sort haven't been checked against measurements."}, {"for": ["coherent twin boundary on (1 1 1)", "extrinsic stacking fault on (1 1 1)", "inclusion of four hexagonally stacked layers on (1 1 1)", "intrinsic stacking fault on (1 1 1)", "twin lamella three spacings thick on (1 1 1)"], "about": "r²SCAN relaxed a member in the DFT code, with plane waves and PAW, and any other functional is a single point on that structure, scaled to its own volume but for HSE06 and TASK. Against measured intrinsic, I2 and single Shockley faults in 20 semiconductors, the median error was 10% (6 mJ/m²) in r²SCAN, 11% in HSE06, 18% in PBEsol and 29% in LDA. r²SCAN missed by a factor of 1.7 to 4.6 in ZnO, where it was low, and in GaN, InN, BeO, ZnS and ZnSe, where it was high. Other stackings' energies weren't checked."}], "members": [{"member": "antiphase boundary on (1 1 0)", "r2SCAN": 1168.0, "HSE06": 1116.0, "PBEsol": 1021.0, "LDA": 1039.0}, {"member": "antiphase boundary on (1 1 2)", "note": "In HSE06 the DFT code warned of gap_may_close. That is a numerical caution on a cell with little or no gap, and not a finding. The two unlike boundaries charge each other, so that in r²SCAN an electron's potential energy changes by about 1.8 eV from one to the other. So the energy depends on their spacing, and no band edges are given, as the cell's aren't a lone boundary's.", "r2SCAN": 1500.0, "HSE06": 1471.0, "PBEsol": 1303.0, "LDA": 1324.0}, {"member": "coherent twin boundary on (1 1 1)", "r2SCAN": 9.3, "HSE06": 7.7, "PBEsol": 3.1, "LDA": 3.8}, {"member": "extrinsic stacking fault on (1 1 1)", "r2SCAN": 19.2, "HSE06": 15.9, "PBEsol": 7.3, "LDA": 8.8}, {"member": "inclusion of four hexagonally stacked layers on (1 1 1)", "r2SCAN": 48.2, "HSE06": 40.8, "PBEsol": 27.3, "LDA": 31.6}, {"member": "intrinsic stacking fault on (1 1 1)", "r2SCAN": 22.4, "HSE06": 18.8, "PBEsol": 11.4, "LDA": 13.4}, {"member": "shifted antiphase boundary on (1 1 0)", "r2SCAN": 688.0, "HSE06": 675.0, "PBEsol": 646.0, "LDA": 683.0}, {"member": "twin lamella three spacings thick on (1 1 1)", "r2SCAN": 18.7, "HSE06": 15.4, "PBEsol": 6.4, "LDA": 7.9}], "agreement": {"margin": 2.0, "all methods": {"on_each_member's_sign": {"agree": 8, "disagree": 0}, "on_each_pair's_order": {"agree": 27, "disagree": 0, "too_close_to_tell": 1}}, "HSE06 against r2SCAN": {"on_each_member's_sign": {"agree": 8, "disagree": 0}, "on_each_pair's_order": {"agree": 27, "disagree": 0, "too_close_to_tell": 1}, "mean_difference": -14.2, "mean_absolute_difference_as_percent_of_the_mean_size": 3.3, "mean_absolute_difference_in_changes_between_members_as_percent_of_their_mean_size": 2.8}, "PBEsol against r2SCAN": {"on_each_member's_sign": {"agree": 8, "disagree": 0}, "on_each_pair's_order": {"agree": 27, "disagree": 0, "too_close_to_tell": 1}, "mean_difference": -56.0, "mean_absolute_difference_as_percent_of_the_mean_size": 12.9, "mean_absolute_difference_in_changes_between_members_as_percent_of_their_mean_size": 11.6}, "LDA against r2SCAN": {"on_each_member's_sign": {"agree": 8, "disagree": 0}, "on_each_pair's_order": {"agree": 27, "disagree": 0, "too_close_to_tell": 1}, "mean_difference": -45.3, "mean_absolute_difference_as_percent_of_the_mean_size": 10.4, "mean_absolute_difference_in_changes_between_members_as_percent_of_their_mean_size": 10.1}}}, {"quantity": "the narrowing of the gap in the repeated cell, in eV", "methods_and_checks": ["Repeating the fault confines an edge that it doesn't bind, which lessens a narrowing or makes it negative. A lone fault has no such part. r²SCAN relaxed a member in the DFT code, with plane waves and PAW, and any other functional is a single point on that structure, scaled to its own volume but for HSE06 and TASK. Against 12 measured falls of an exciton's energy at stacking faults, HSE06's narrowing had a median error of 23% (0.03 eV). It was within 15% for six of seven faults in 4H-SiC and 78% too large for the (4,1) fault, and 31 to 52% too small in GaN, ZnO and GaAs. Other boundaries' levels weren't checked. Cells half as long again moved five narrowings by 0.02 eV (14%) on average, and more than doubled 3C-SiC's, which is polar."], "members": [{"member": "antiphase boundary on (1 1 0)", "HSE06": 0.71, "r2SCAN": 0.719, "TASK": 0.91}, {"member": "coherent twin boundary on (1 1 1)", "HSE06": -0.043, "r2SCAN": -0.043, "TASK": -0.047}, {"member": "extrinsic stacking fault on (1 1 1)", "HSE06": -0.012, "r2SCAN": -0.015, "TASK": -0.016}, {"member": "inclusion of four hexagonally stacked layers on (1 1 1)", "HSE06": 0.018, "r2SCAN": 0.01, "TASK": 0.013}, {"member": "intrinsic stacking fault on (1 1 1)", "HSE06": -0.012, "r2SCAN": -0.015, "TASK": -0.018}, {"member": "shifted antiphase boundary on (1 1 0)", "HSE06": 0.181, "r2SCAN": 0.174, "TASK": 0.18}, {"member": "twin lamella three spacings thick on (1 1 1)", "HSE06": -0.015, "r2SCAN": -0.017, "TASK": -0.017}], "agreement": {"margin": 0.01, "all methods": {"on_each_member's_sign": {"agree": 6, "disagree": 0, "too_close_to_tell": 1}, "on_each_pair's_order": {"agree": 18, "disagree": 0, "too_close_to_tell": 3}}, "r2SCAN against HSE06": {"on_each_member's_sign": {"agree": 6, "disagree": 0, "too_close_to_tell": 1}, "on_each_pair's_order": {"agree": 18, "disagree": 0, "too_close_to_tell": 3}, "mean_difference": -0.002, "mean_absolute_difference_as_percent_of_the_mean_size": 3.2, "mean_absolute_difference_in_changes_between_members_as_percent_of_their_mean_size": 2.5}, "TASK against HSE06": {"on_each_member's_sign": {"agree": 7, "disagree": 0}, "on_each_pair's_order": {"agree": 18, "disagree": 0, "too_close_to_tell": 3}, "mean_difference": 0.0254, "mean_absolute_difference_as_percent_of_the_mean_size": 22.4, "mean_absolute_difference_in_changes_between_members_as_percent_of_their_mean_size": 23.4}}}]}